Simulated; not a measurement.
{"formula": "Ba4Co2Se4I5", "space_group": "I4/m", "property": "relaxed structure and formation energy", "method": {"name": "r²SCAN+rVV10", "program": "dft"}, "notes": ["A learned potential took the relaxation's first steps, and DFT finished it. No distortion of lower symmetry was looked for, except any that an order of spins or orbitals brings, so the crystal may be unstable against one.", "The values with spin–orbit coupling rest on a further run, with no atom moved and the spins started along c. All the others leave it out.", "The hull is built from a list of measured and predicted phases of these elements, in the same method. Most of those were relaxed by a learned potential and then loosely by DFT, which in a few left the potential's cell as it was.", "In our tests the cohesive energies of 22 transition metals missed by 0.4 eV per atom on average, and a compound carries its elements' errors in proportion.", "A label such as I1 counts that element's sites, in the structure's order.", "Our list of phases has no other structure of this formula, so none was compared.", "Without a U, the gap in r²SCAN+rVV10 of a compound with moments on an open d shell can be several times too narrow.", "r²SCAN+rVV10 can choose the wrong magnetic order, or give one to a crystal that really has none.", "r²SCAN puts the magnetic metals Cr, Fe and Co too low in energy beside many of their compounds, so this crystal's energy above the hull may be too high."], "caution": "Some of these results are doubtful; see the notes after them.", "structure": {"cell": {"a": 13.979, "c": 5.18}, "sites": [["Ba", "8h", 0.0619, 0.2446, 0], ["Co", "4d", 0, 0.5, 0.25], ["Se", "8h", 0.1037, 0.592, 0], ["I", "2a", 0, 0, 0], ["I", "8h", 0.2988, 0.3687, 0]], "relaxed_in": "r²SCAN+rVV10", "before_relaxation": {"source": "a calculated one, made by putting other elements into a structure from the Materials Project or the Crystallography Open Database and relaxing it with the learned potential PET-OMat", "space_group": "I4/m", "cell": {"a": 14.203, "c": 5.195}, "sites": [["Ba", "8h", 0.0616, 0.2461, 0], ["Co", "4d", 0, 0.5, 0.25], ["Se", "8h", 0.101, 0.5905, 0], ["I", "2a", 0, 0, 0], ["I", "8h", 0.2986, 0.3673, 0]]}}, "values": {"formation_energy_eV_per_atom": -1.618, "energy_above_hull_meV_per_atom": 10, "cohesive_energy_eV_per_atom": 4.08, "band_gap_eV": 0.32, "gap_is_direct": false, "least_direct_gap_eV": 0.52, "density_g_per_cm3": 5.31, "volume_Å3_per_atom": 33.74, "magnetic_order": "ferrimagnetic", "kind_of_order_is_decided_in_this_method": true, "net_moment_μB_per_formula_unit": 1.0, "formation_energy_with_spin_orbit_eV_per_atom": -1.609, "band_gap_with_spin_orbit_eV": 0.3, "dimensions_of_bonding": 3, "is_polar": false, "nearest_neighbours_Å": {"Co–Se": 2.33, "Ba–Se": 3.25, "Ba–I": 3.53}, "neighbours": {"Ba": "3 Se (1 at 3.25 and 2 at 3.37 Å) and 6 I at 3.53 to 3.79 Å", "Co": "4 Se at 2.33 Å and 2 Co at 2.59 Å [CoSe₄ tetrahedron]", "Se": "2 Co at 2.33 Å (68° apart) and 3 Ba (1 at 3.25 and 2 at 3.37 Å)", "I1": "4 Ba at 3.53 Å", "I2": "5 Ba (2 at 3.61, 1 at 3.74 and 2 at 3.79 Å)"}, "shortest_distances_of_other_pairs_Å": {"Ba–Co": 3.9}, "lowest_mixture_of_other_formulas": [{"formula": "BaI2", "space_group": "Pnma", "share_of_atoms": 0.5, "formation_energy_eV_per_atom": -2.096, "structure_is_from": "the Materials Project"}, {"formula": "Co3Se4", "space_group": "Fd-3m", "share_of_atoms": 0.292, "formation_energy_eV_per_atom": -0.346, "structure_is_from": "the Materials Project"}, {"formula": "BaSe", "space_group": "Fm-3m", "share_of_atoms": 0.2, "formation_energy_eV_per_atom": -2.395, "structure_is_from": "the Materials Project"}, {"formula": "Co", "share_of_atoms": 0.008}], "energy_above_that_mixture_meV_per_atom": 10}, "notes_on_the_results": {"notes": ["Through its 3 Se and 6 I, Ba shares faces with 4 Ba, edges with 6 Ba and 2 Co, and corners with 5 Ba and 2 Co. Through its 4 Se, Co shares edges with 4 Ba and 2 Co, and corners with 4 Ba.", "The formation energy is relative to bcc Ba, ferromagnetic fcc Co (lower in r²SCAN+rVV10 than its usual form), trigonal Se and solid I₂.", "In its magnetic order, a distortion shifts atoms by up to 0.02 Å, which is averaged out in the structure that is given.", "The band gap runs from the top of the valence bands at the zone-boundary point k = (0.5, 0.5, 0.5) in the majority spin to the bottom of the conduction bands at the zone-boundary point k = (1, 0, 0) in the other. The least direct gap within one spin lies at Γ. Here k is in the reciprocal axes of the conventional cell."], "on_the_method": {"known_error": "On compounds with a large volume per atom in our tests, it missed measured formation enthalpies by 0.06 eV per atom and volumes by 1.7% on average. Its competing phases and elements may have used any of our builds. Put on one zero, their energies agreed within 0.13 meV per atom in nine of ten, but about one magnetic run in fifty ended in another state."}}, "run_times": {"relaxation_and_ground_state": ["The learned potential PET-OMat, first guess at the structure, which DFT may not use (15 atoms): 10 s on 4 vCPUs (Intel Xeon).", "r²SCAN+rVV10 single point (15 atoms, 24 k-points, spin-polarised): 33 s on 4 vCPUs (Intel Xeon).", "r²SCAN+rVV10 single point, 14 runs: from 13 s to 2.0 min (both of those: 15 atoms, 81 k-points, spin-polarised, light settings) on 16 vCPUs (Intel Xeon), summing to 9.3 min.", "r²SCAN+rVV10 relaxation, 6 runs: from 27 s (15 atoms, 81 k-points, spin-polarised, 5 steps) to 88 s (15 atoms, 81 k-points, spin-polarised, 4 steps) on 16 vCPUs (Intel Xeon), summing to 5.4 min.", "r²SCAN+rVV10 single point with band energies, 3 runs (15 atoms, spin-polarised): from 26 s (24 k-points, bands at 15 k-points) to 98 s (81 k-points, bands at 70 k-points) on 16 vCPUs (Intel Xeon), summing to 3.0 min.", "r²SCAN+rVV10+SOC single point with band energies (15 atoms, 24 k-points, bands at 15 k-points): 79 s on 16 vCPUs (Intel Xeon).", "Together these used 5.1 vCPU-hours."]}}